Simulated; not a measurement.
{"formula": "SrBr2", "space_group": "Pnma", "property": "effective masses", "method": {"name": "r²SCAN+rVV10 without spin–orbit coupling or phonons, as the bare bands' conductivity masses, averaged over each edge's carriers at 300 K", "program": "The DFT code and BoltzTraP2 26.3.1", "known_error": "In our tests against HSE06 with spin–orbit coupling, r²SCAN's mean masses were 8% off for the electrons of 12 semiconductors and 13% off for the holes of nine, which were mostly too light."}, "notes": ["A carrier's mass is the harmonic mean over directions.", "The distance to the next band is the least at one k-point, among the states within 0.1 eV of the edge.", "The remaining notes are on the crystal's structure and ground state.", "A real form can lie above another if it is made at high pressure or temperature. DFT can also misrank two forms, as r²SCAN puts rutile above anatase, and hcp Co above bcc.", "The gap of a halide in r²SCAN+rVV10 is typically 25 to 35% too narrow, by our tests."], "structure": {"cell": {"a": 11.279, "b": 4.675, "c": 7.753}, "sites": [["Sr", "4c", 0.1684, 0.25, 0.1377], ["Br", "4c", 0.3781, 0.25, 0.8833], ["Br", "4c", 0.3905, 0.25, 0.3817]], "relaxed_in": "r²SCAN+rVV10", "starting_structure": "a calculated one from the Materials Project"}, "values": {"electron_mass_mₑ": 0.34, "electron_masses_by_direction_mₑ": {"along c": 0.33, "along b": 0.35, "along a": 0.36}, "electron_density_of_states_mass_mₑ": 0.34, "effective_density_of_conduction_states_at_300_K_per_cm3": 4.9e+18, "conduction_bottom_at": "Γ", "distance_to_the_next_conduction_band_eV": 0.22, "hole_mass_mₑ": 2.1, "hole_masses_by_direction_mₑ": {"along c": 1.6, "along a": 2.5, "along b": 2.5}, "hole_density_of_states_mass_mₑ": 2.1, "effective_density_of_valence_states_at_300_K_per_cm3": 7.4e+19, "valence_top_at": "Γ", "distance_to_the_next_valence_band_eV": 0.0}, "ground_state": {"method": "r²SCAN+rVV10", "program": "dft", "energy_above_hull_meV_per_atom": 12, "magnetic_order": "none"}, "notes_on_the_results": {"notes": ["The remaining notes are on the crystal's structure and ground state.", "The crystal lies 12 meV per atom above another structure of this formula, a measured one (COD 1535424) in space group P4/n."]}, "run_times": {"this_property": ["r²SCAN+rVV10 single point with band energies, 6 runs (12 atoms, 30 k-points): from 7 s (bands at 32 k-points) to 14 s (bands at 320 k-points) on 16 vCPUs (AMD EPYC), summing to 69 s.", "BoltzTraP2, band interpolation and Boltzmann transport (12 atoms, 10 bands, 511 irreducible k-points): 12 s on 4 vCPUs (AMD EPYC).", "Together these used 19 vCPU-minutes."]}}